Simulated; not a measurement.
{"formula": "GaAlN2", "space_group": "I-42d", "property": "elastic stiffness", "method": {"name": "r²SCAN, from the stresses under strains of about 1% with the atoms relaxed, at 0 K", "program": "dft", "known_error": "In our tests of r²SCAN on semiconductors and insulators without moments, the bulk modulus was typically 6% from the measured one (167 crystals), and the shear modulus 4%, mostly too high (57)."}, "notes": ["The constants are the independent ones, in Voigt's notation, with x along a and y in the plane of a and b.", "The first three moduli are a polycrystal's, as Hill's means of Reuss's and Voigt's bounds, and they give the sound speeds and the Debye temperature. The hydrostatic bulk modulus is a single crystal's, in the limit of zero pressure. The minimum conductivity is Cahill's estimate of what vibrations alone would carry in the same solid fully disordered, at high temperature, and isn't the crystal's.", "An elastically stable crystal can still have unstable vibrations.", "The remaining notes are on the crystal's structure and ground state.", "The gap in r²SCAN is typically 20 to 30% too narrow, by our tests."], "caution": "The crystal's structure or ground state is in some doubt; see the notes after the results.", "values": {"bulk_modulus_GPa": 203, "shear_modulus_GPa": 122, "young_modulus_GPa": 304, "poisson_ratio": 0.25, "elastically_stable": true, "elastic_constants_GPa": {"C11": 296, "C12": 157, "C13": 157, "C33": 297, "C44": 177, "C66": 176}, "density_g_per_cm3": 4.75, "hydrostatic_bulk_modulus_GPa": 203, "bulk_modulus_bounds_GPa": [203, 203], "shear_modulus_bounds_GPa": [109, 134], "universal_anisotropy_index": 1.1, "bulk_over_shear_modulus": 1.67, "young_moduli_along_x_y_z_GPa": [187, 187, 188], "linear_compressibilities_along_x_y_z_per_TPa": [1.64, 1.64, 1.62], "longitudinal_sound_speed_km_per_s": 8.77, "transverse_sound_speed_km_per_s": 5.06, "mean_sound_speed_km_per_s": 5.62, "debye_temperature_K": 754, "minimum_lattice_thermal_conductivity_W_per_m_K": 2.1}, "structure": {"cell": {"a": 4.432, "c": 8.871}, "sites": [["Ga", "4a", 0, 0, 0], ["Al", "4b", 0, 0, 0.5], ["N", "8d", 0.2626, 0.25, 0.125]], "relaxed_in": "r²SCAN", "starting_structure": "a calculated one from the Alexandria database"}, "ground_state": {"method": "r²SCAN", "program": "dft", "energy_above_hull_meV_per_atom": 14, "magnetic_order": "none"}, "notes_on_the_results": {"notes": ["The remaining notes are on the crystal's structure and ground state.", "Another structure of this formula, one from the Materials Project in space group P3m1, lies 6 meV per atom below the crystal."]}, "run_times": {"this_property": ["r²SCAN relaxation in a fixed cell for the elastic constants, 4 runs (8 atoms, 200 k-points, 4 steps): 14 to 20 s each on 4 vCPUs (AMD EPYC), summing to 68 s."]}}